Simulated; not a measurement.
{"material": "amorphous SiO₂/largely crystalline HfO₂ with an oxide layer of 50% Ga and 50% Ta", "family": "dipole layers between amorphous silica and largely crystalline hafnia", "design": {"dopant": "Ta", "codopant": "Ga", "share": 50}, "added_cations_1e14_per_cm2": {"Ga": 3.63, "Ta": 3.63}, "method": "Learned potentials made this structure. NEP89 quenched the two films, and PET-MAD relaxed them, and then, with every mass set to 25 u, melted the middle of the stack at 5000 K, held it at 3200 K for 4.5 ps, cooled it to 1400 K in 9 ps and then to 100 K, and relaxed it. r²SCAN at 500 eV (PAW, Γ point, dipole correction) then relaxed it for up to 12 steps, towards 0.12 eV/Å. Atoms tagged 0 stayed where the potentials put them, and those tagged 2 moved as one body. The undoped stacks' and crystalline oxides' values were calculated beforehand in the DFT code, with the same PAW files. A threshold shift is the vacuum step of a blank, which is the same stack with a layer of HfO₂, less this stack's.", "check_against_measurements": "This method missed its check: for six elements, differences between mean shifts were 0.32 V off, where 0.25 was allowed and predicting no change gives 0.44. That supports a large change's direction, and not its size. The other quantities are unchecked. No measured shift was compared for Ga.", "limits": "There is no silicon channel, gate metal or fixed charge, and the layer was put at the interface by hand. The potentials have no explicit long-range electrostatics. PET-MAD's energies favour large dipoles more than r²SCAN's do, so it probably exaggerates differences between layers. The slab's free faces can set its gap. The melt's height is fixed by an assumed volume for each oxide, which the added thickness mostly repeats.", "note": "This is one small glass. Its step scatters from glass to glass by 0.6 to 1.2 V, depending on the layer, so only the mean of many is a prediction. A state's shares are as the DFT code divides it among the atoms, and another division would give other shares.", "zero_of_the_shifts": "The blank only adds HfO₂ to HfO₂, which should shift nothing, yet its vacuum step lies 0.26 ± 0.05 V from that of the stack with no layer, for an unknown cause. So the zero of these shifts is unsure by about that much, and those from the blank were mostly more negative than the measured ones.", "threshold_shift_of_all_cells_V": {"mean": 0.022, "standard_error": 0.058, "cells": 127, "mean_from_the_stack_with_no_layer": 0.29}, "r2SCAN": {"vacuum_step_hafnia_less_silica_eV": -1.707, "slab_gap_eV": 4.321, "highest_filled_state_shares": {"O": 0.96, "Si": 0.01, "Hf": 0.02, "Ta": 0.0, "Ga": 0.01}, "lowest_empty_state_shares": {"O": 0.4, "Si": 0.0, "Hf": 0.49, "Ta": 0.11, "Ga": 0.0}, "threshold_shift_V": 0.477, "largest_force_left_eV_per_angstrom": 0.053, "dopants": {"Ga": {"effective_coordination_number": 3.86, "oxygen_bond_angstrom": 1.835, "share_of_its_oxygens_on_Si": 0.29, "share_of_its_oxygens_on_Hf": 0.57}, "Ta": {"effective_coordination_number": 4.69, "oxygen_bond_angstrom": 1.923, "share_of_its_oxygens_on_Si": 0.0, "share_of_its_oxygens_on_Hf": 0.89}}, "Si_O_Si_bridges": 45, "oxygens_on_one_Si": 6, "O_O_bonds": 0}, "structure_from_the_learned_potentials": {"cell_angstrom": [10.5, 10.5, 29.0], "elements": "O Si O O Si Si O O O O O Si O Si O Si O O Si O O O O Si Si O Si O Si O Si O O O Si Si O O Si O O O Si O Si O Si Si Si O O O Si Si O O O Si O O O O O O O Si O O O O O O O O O Hf Hf O O O O O O O O Hf O O O O O O O Hf O O O O O O Hf Hf O O O O Hf O Hf Hf O O O Hf Hf O O O O Hf O O O Hf O Hf O O O Hf Hf Hf O Hf O Hf O Hf Hf Hf Hf O O Hf O O O O Ta Ta Ta Ga O Ga Ga Ga O O O O Ta O O O O O O O", "tags": "100000110010011000101101101111001010101110010001001100001110001000001010212211122222122112221212211112211111122111121221112122222222221111221111111111111111111111111111", "positions_angstrom": [[8.762, 9.455, 9.528], [5.124, 1.172, 6.103], [5.323, 3.706, 8.441], [8.865, 1.651, 5.806], [7.66, 2.62, 6.325], [10.136, 1.412, 6.776], [6.452, 10.021, 10.914], [3.996, 0.455, 10.08], [8.237, 4.099, 6.072], [4.528, 6.225, 8.447], [2.367, 8.287, 12.504], [8.641, 9.618, 7.933], [7.549, 8.554, 5.081], [3.283, 1.395, 12.832], [3.053, 2.729, 11.957], [0.167, 6.698, 8.467], [8.772, 8.165, 7.231], [3.753, 8.69, 8.908], [2.974, 10.038, 9.263], [9.89, 0.076, 7.654], [9.917, 4.458, 10.112], [4.789, 0.881, 12.42], [0.75, 8.021, 7.671], [9.514, 8.521, 10.601], [1.548, 9.485, 11.827], [2.434, 0.303, 7.967], [6.549, 8.422, 11.013], [8.137, 7.93, 11.349], [2.29, 3.582, 10.823], [3.305, 4.263, 9.793], [5.025, 7.752, 8.491], [9.002, 6.321, 5.262], [6.09, 1.913, 10.197], [10.246, 2.674, 7.804], [8.788, 2.4, 12.123], [6.013, 2.256, 8.638], [10.01, 3.427, 12.541], [3.163, 4.462, 7.043], [10.189, 2.92, 9.52], [1.532, 4.795, 11.588], [7.218, 6.144, 13.678], [3.552, 1.296, 5.723], [1.809, 5.321, 6.741], [2.035, 0.372, 12.531], [9.44, 5.14, 6.291], [1.423, 5.681, 8.294], [2.34, 0.419, 6.357], [10.418, 4.762, 11.688], [8.935, 7.883, 5.622], [7.305, 10.165, 7.208], [1.755, 9.633, 10.222], [9.945, 6.094, 12.44], [4.047, 4.688, 8.435], [1.264, 8.144, 6.122], [5.156, 1.198, 7.741], [0.493, 4.634, 6.021], [6.231, 7.827, 9.555], [5.344, 0.685, 10.934], [9.126, 2.082, 10.491], [9.471, 5.82, 7.768], [0.996, 1.225, 5.951], [10.416, 8.448, 5.218], [10.406, 9.164, 11.791], [2.024, 6.709, 5.875], [6.22, 2.295, 5.613], [6.49, 9.203, 6.16], [7.465, 2.416, 7.929], [5.609, 8.139, 7.015], [10.266, 7.275, 9.908], [2.268, 9.375, 5.834], [1.233, 2.626, 10.004], [5.518, 10.246, 5.425], [4.364, 4.999, 23.869], [2.244, 0.685, 16.882], [6.848, 10.248, 22.101], [8.323, 3.249, 23.488], [8.948, 6.426, 19.842], [0.127, 10.313, 18.126], [8.964, 5.955, 17.823], [1.598, 3.245, 22.102], [4.366, 8.497, 23.866], [6.845, 3.25, 22.106], [9.57, 3.257, 21.901], [4.366, 1.498, 23.866], [0.32, 5.708, 19.99], [5.733, 4.999, 22.396], [4.323, 10.25, 21.909], [0.213, 8.398, 20.277], [5.119, 1.713, 17.035], [1.598, 6.745, 22.105], [1.924, 1.493, 23.916], [9.618, 1.501, 23.854], [0.138, 1.462, 20.236], [0.485, 4.996, 22.388], [5.615, 8.526, 20.335], [7.178, 8.5, 23.917], [1.923, 4.993, 23.918], [8.124, 1.036, 19.691], [5.573, 9.83, 14.836], [4.34, 6.966, 14.624], [8.411, 0.009, 14.701], [0.488, 8.494, 22.385], [4.32, 6.751, 21.91], [5.36, 4.167, 17.747], [1.156, 7.591, 17.705], [5.848, 4.182, 15.233], [9.461, 10.096, 19.704], [10.327, 3.105, 18.249], [4.592, 6.794, 19.844], [0.488, 1.495, 22.385], [7.179, 1.498, 23.916], [2.774, 3.064, 18.921], [5.622, 6.86, 18.161], [1.085, 9.517, 16.413], [8.96, 2.813, 19.779], [1.924, 8.497, 23.916], [2.916, 9.312, 15.442], [6.847, 6.748, 22.106], [1.601, 10.246, 22.099], [6.02, 8.023, 14.185], [5.286, 9.667, 17.911], [3.085, 8.324, 19.804], [9.616, 5.001, 23.862], [4.588, 3.329, 19.474], [9.618, 8.497, 23.857], [8.324, 6.747, 23.489], [4.318, 3.254, 21.911], [9.571, 6.75, 21.9], [7.176, 4.998, 23.919], [3.069, 3.244, 23.495], [8.324, 10.247, 23.486], [5.735, 1.498, 22.394], [9.574, 10.249, 21.9], [3.07, 10.245, 23.492], [8.162, 8.38, 19.113], [5.065, 5.79, 16.434], [3.194, 5.758, 16.692], [4.443, 10.196, 19.775], [3.07, 6.744, 23.495], [5.736, 8.499, 22.394], [1.512, 1.592, 18.573], [2.882, 5.802, 19.465], [5.398, 4.994, 20.335], [4.141, 0.395, 15.802], [7.857, 9.629, 16.631], [0.478, 4.828, 16.163], [8.224, 4.7, 20.144], [7.345, 1.592, 15.468], [1.596, 7.163, 19.482], [6.796, 8.55, 17.636], [9.418, 4.36, 17.01], [2.77, 7.891, 14.212], [5.315, 1.535, 20.137], [8.634, 7.103, 13.063], [7.273, 4.347, 13.946], [1.539, 6.264, 16.314], [8.079, 8.64, 13.932], [10.274, 10.279, 15.237], [7.454, 3.289, 12.504], [5.66, 7.915, 12.211], [6.525, 2.851, 16.56], [8.351, 4.065, 15.502], [3.454, 1.589, 14.417], [1.168, 7.562, 15.11], [2.69, 0.426, 19.574], [6.556, 7.357, 16.084], [7.859, 3.147, 17.914], [8.743, 1.048, 13.007]]}, "structure_after_r2SCAN": {"cell_angstrom": [10.5, 10.5, 29.0], "elements": "O Si O O Si Si O O O O O Si O Si O Si O O Si O O O O Si Si O Si O Si O Si O O O Si Si O O Si O O O Si O Si O Si Si Si O O O Si Si O O O Si O O O O O O O Si O O O O O O O O O Hf Hf O O O O O O O O Hf O O O O O O O Hf O O O O O O Hf Hf O O O O Hf O Hf Hf O O O Hf Hf O O O O Hf O O O Hf O Hf O O O Hf Hf Hf O Hf O Hf O Hf Hf Hf Hf O O Hf O O O O Ta Ta Ta Ga O Ga Ga Ga O O O O Ta O O O O O O O", "tags": "100000110010011000101101101111001010101110010001001100001110001000001010212211122222122112221212211112211111122111121221112122222222221111221111111111111111111111111111", "positions_angstrom": [[8.724, 9.438, 9.529], [5.124, 1.172, 6.103], [5.323, 3.706, 8.441], [8.865, 1.651, 5.806], [7.66, 2.62, 6.325], [10.136, 1.412, 6.776], [6.394, 9.989, 11.018], [3.953, 0.431, 10.118], [8.237, 4.099, 6.072], [4.528, 6.225, 8.447], [2.255, 8.205, 12.366], [8.641, 9.618, 7.933], [7.549, 8.554, 5.081], [3.211, 1.345, 12.855], [2.963, 2.718, 12.027], [0.167, 6.698, 8.467], [8.772, 8.165, 7.231], [3.753, 8.69, 8.908], [2.952, 10.025, 9.258], [9.89, 0.076, 7.654], [9.822, 4.333, 10.106], [4.751, 0.936, 12.439], [0.75, 8.021, 7.671], [9.458, 8.484, 10.592], [1.472, 9.455, 11.75], [2.434, 0.303, 7.967], [6.507, 8.392, 10.962], [8.076, 7.869, 11.311], [2.26, 3.559, 10.832], [3.295, 4.252, 9.81], [5.025, 7.752, 8.491], [9.002, 6.321, 5.262], [6.078, 1.858, 10.18], [10.246, 2.674, 7.804], [8.72, 2.205, 12.027], [6.013, 2.256, 8.638], [9.927, 3.231, 12.508], [3.163, 4.462, 7.043], [10.183, 2.829, 9.504], [1.417, 4.729, 11.589], [6.944, 5.871, 13.474], [3.552, 1.296, 5.723], [1.809, 5.321, 6.741], [1.993, 0.314, 12.47], [9.44, 5.14, 6.291], [1.423, 5.681, 8.294], [2.34, 0.419, 6.357], [10.302, 4.598, 11.683], [8.935, 7.883, 5.622], [7.305, 10.165, 7.208], [1.69, 9.616, 10.154], [9.751, 5.906, 12.423], [4.047, 4.688, 8.435], [1.264, 8.144, 6.122], [5.156, 1.198, 7.741], [0.493, 4.634, 6.021], [6.284, 7.881, 9.467], [5.302, 0.676, 10.96], [9.154, 1.898, 10.423], [9.471, 5.82, 7.768], [0.996, 1.225, 5.951], [10.416, 8.448, 5.218], [10.334, 9.168, 11.761], [2.024, 6.709, 5.875], [6.22, 2.295, 5.613], [6.49, 9.203, 6.16], [7.465, 2.416, 7.929], [5.609, 8.139, 7.015], [10.236, 7.247, 9.912], [2.268, 9.375, 5.834], [1.236, 2.594, 9.987], [5.518, 10.246, 5.425], [3.72, 4.399, 23.604], [1.79, 0.266, 16.717], [6.204, 9.648, 21.837], [7.679, 2.648, 23.223], [8.374, 5.9, 19.583], [-0.36, 9.8, 17.908], [8.495, 5.478, 17.571], [0.954, 2.645, 21.838], [3.722, 7.897, 23.601], [6.201, 2.649, 21.841], [8.926, 2.657, 21.636], [3.722, 0.898, 23.601], [-0.26, 5.148, 19.73], [5.089, 4.399, 22.131], [3.679, 9.65, 21.644], [-0.448, 7.806, 19.996], [4.706, 1.428, 17.073], [0.954, 6.145, 21.84], [1.28, 0.893, 23.651], [8.974, 0.9, 23.59], [-0.454, 0.92, 19.988], [-0.159, 4.395, 22.123], [4.988, 7.936, 20.065], [6.534, 7.899, 23.652], [1.279, 4.393, 23.653], [7.564, 0.527, 19.382], [5.086, 9.417, 14.692], [3.986, 6.626, 14.331], [8.035, -0.258, 14.524], [-0.156, 7.894, 22.12], [3.676, 6.15, 21.645], [4.935, 3.858, 17.384], [0.63, 7.115, 17.408], [5.45, 3.867, 14.884], [8.896, 9.571, 19.428], [9.85, 2.605, 18.019], [3.985, 6.174, 19.548], [-0.156, 0.894, 22.12], [6.535, 0.897, 23.651], [2.348, 2.524, 18.625], [4.923, 6.526, 17.838], [0.653, 9.096, 16.225], [8.418, 2.284, 19.511], [1.28, 7.896, 23.651], [2.54, 8.92, 15.358], [6.203, 6.148, 21.841], [0.957, 9.646, 21.835], [5.666, 7.691, 13.989], [4.673, 9.282, 17.631], [2.456, 7.759, 19.609], [8.972, 4.4, 23.597], [4.199, 2.669, 18.98], [8.974, 7.897, 23.592], [7.68, 6.146, 23.224], [3.674, 2.653, 21.646], [8.927, 6.149, 21.636], [6.532, 4.398, 23.654], [2.425, 2.644, 23.23], [7.68, 9.646, 23.221], [5.091, 0.897, 22.13], [8.93, 9.649, 21.636], [2.426, 9.644, 23.227], [7.564, 7.88, 18.861], [4.578, 5.433, 16.102], [2.701, 5.318, 16.265], [3.813, 9.613, 19.554], [2.426, 6.144, 23.23], [5.092, 7.898, 22.129], [0.995, 1.106, 18.38], [2.277, 5.273, 19.033], [4.782, 4.373, 20.012], [3.777, -0.016, 15.804], [7.331, 9.313, 16.485], [0.002, 4.419, 15.876], [7.653, 4.168, 19.871], [6.721, 1.171, 15.198], [1.001, 6.614, 19.187], [6.246, 8.172, 17.393], [9.002, 3.895, 16.784], [2.427, 7.604, 14.04], [4.738, 0.906, 19.911], [8.371, 6.862, 12.96], [6.939, 4.069, 13.707], [1.05, 5.87, 15.966], [7.73, 8.379, 13.833], [9.862, 9.976, 15.113], [7.366, 3.1, 12.267], [5.518, 7.748, 12.004], [6.066, 2.541, 16.263], [7.901, 3.596, 15.291], [3.313, 1.364, 14.463], [0.751, 7.246, 14.813], [2.071, -0.107, 19.414], [6.184, 6.957, 15.878], [7.39, 2.701, 17.632], [8.559, 0.864, 12.93]]}, "run_times": ["melt and quench of 2 cells with the learned potential PET-MAD, 64 runs (168 atoms): 1,980 to 5,431 s each on 4 vCPUs (AMD EPYC, Intel Xeon).", "r²SCAN relaxation, 128 runs (168 atoms): 87 to 1,129 s each on 16 vCPUs (AMD EPYC, Intel Xeon).", "HSE06 single point, 4 runs (168 atoms): 411 to 964 s each on 16 vCPUs (AMD EPYC, Intel Xeon)."]}